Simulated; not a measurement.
{"formula": "Ti3NbMn2", "space_group": "P4/mmm", "property": "magnetic moments under pressure", "method": {"name": "r²SCAN, from cells of slightly less and more volume with the shape and atoms relaxed, at 0 K", "program": "dft", "known_error": "In our tests of r²SCAN on three strongly magnetic metals, the net moment's fall with pressure was within 12% of the measured one in two of them, but three times too small in YFe₂, and in 29 crystals whose d ln m/d ln V was 1 or more, another meta-GGA found no magnetic order in half, and typically differed by a factor of two in the rest."}, "notes": ["r²SCAN can give V, Cr or Mn moments that are too large, or that the real metal lacks, and may then make it far too soft. In one test, on ten metals in which a third or more of the atoms were of those elements and had at least 1 μB, three bulk moduli were 24 to 43% below the measured ones, and the rest within 18%.", "The remaining notes are on the crystal's structure and ground state.", "r²SCAN can give a metal moments that are too large, or that the real one lacks, and can choose the wrong order."], "caution": "The crystal's structure or ground state is in some doubt; see the notes after the results.", "values": {"log_moment_slope_with_log_volume": 7.64, "hydrostatic_bulk_modulus_GPa": 124}, "structure": {"cell": {"a": 3.001, "c": 9.859}, "sites": [["Ti", "1a", 0, 0, 0], ["Ti", "2g", 0, 0, 0.2981], ["Nb", "1d", 0.5, 0.5, 0.5], ["Mn", "2h", 0.5, 0.5, 0.1541]], "relaxed_in": "r²SCAN", "starting_structure": "a calculated one from the Alexandria database"}, "ground_state": {"method": "r²SCAN", "program": "dft", "energy_above_hull_meV_per_atom": 36, "magnetic_order": "ferrimagnetic", "kind_of_order_is_decided_in_this_method": false}, "notes_on_the_results": {"notes": ["With 2% less and more volume (steps of 0.02 in ln V), and the shape and atoms relaxed, in the same magnetic order, the pressure changes by +2.67 and −2.31 GPa, which is a bulk modulus of 124 GPa. Each 1% of volume changes a by 0.31% and c by 0.37%.", "The integral of the spin density's size, which is 0.80 μB per atom, changes by −14.86% when squeezed and by +15.71% when stretched, so d ln m/d ln V is 7.64. The net moment changes by −0.098 and +0.085 μB per formula unit.", "The remaining notes are on the crystal's structure and ground state.", "The magnetic order is undecided, since the lowest states are too close to rank with confidence."]}, "run_times": {"this_property": ["r²SCAN relaxation in a fixed cell, 5 runs (6 atoms, 972 k-points, spin-polarised): from 10 s (3 steps) to 21 s (4 steps) on 16 vCPUs, summing to 79 s."]}}